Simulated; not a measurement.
{"formula": "Er2S3", "space_group": "P2_1/m", "property": "the gap in a hybrid whose exact exchange follows the crystal's screening at every distance", "method": {"name": "a range-separated dielectric-dependent hybrid, starting from the crystal as relaxed in r²SCAN", "program": "dft", "run_in": "DD-RSH-CAM", "in_general": "DD-RSH-CAM (Chen et al., 2018, Phys. Rev. Materials 2, 073803) has full exact exchange at short range, and at long range a share 1/ε∞, by r²SCAN. Elements beyond Ni bring spin–orbit coupling, except beside some lanthanides. Zero-point motion is omitted. On 37 semiconductors without O or Cu, at measured cells, its mean error was 0.16 eV, and plain HSE06's 0.22. Many oxides' gaps are 0.5 to 1 eV too wide. The DFT code gives the permittivity, the screening and the levels. Our own scripts fit the range, and find the band edges, taking levels between the k-mesh's points from a like hybrid of shorter range.", "caveats": ["Our PAW files hold the 4f electrons of Er in the core, as those of a trivalent ion, so its 4f moments and levels are left out unless a method treats that shell by name."]}, "notes": ["The DFT code calculated the crystal as relaxed in r²SCAN, with no atom moved, and made its orbitals self-consistent in the dielectric-dependent hybrid DD-RSH-CAM. Here its share of exact exchange falls from 100% at short range to 16.6% at long range, and the rest is PBE's. The share is half way down when two electrons are 0.38 Å apart.", "The 4f electrons of Er are held in the core, so this is the gap between the other bands, and any 4f level inside it is missed. The hybrid's stated error wasn't measured on such crystals.", "The DFT code can't include spin–orbit coupling with that core."], "values": {"band_gap_by_DD-RSH-CAM_in_eV": 2.67, "excess_of_the_least_direct_gap_over_the_band_gap_by_DD-RSH-CAM_in_eV": 0, "electronic_permittivity_by_r²SCAN": 6.04, "inverse_range_of_the_screening_in_Å⁻¹": 1.27}, "structure": {"cell": {"a": 10.077, "b": 3.975, "c": 17.489, "beta": 98.64}, "sites": [["Er", "2e", 0.0131, 0.25, 0.1006], ["Er", "2e", 0.3112, 0.25, 0.4797], ["Er", "2e", 0.3124, 0.25, 0.7793], ["Er", "2e", 0.3758, 0.25, 0.0701], ["Er", "2e", 0.6699, 0.25, 0.7183], ["Er", "2e", 0.9515, 0.25, 0.3852], ["S", "2e", 0.1328, 0.25, 0.969], ["S", "2e", 0.1815, 0.25, 0.3187], ["S", "2e", 0.2309, 0.25, 0.6273], ["S", "2e", 0.4477, 0.25, 0.9247], ["S", "2e", 0.4928, 0.25, 0.2322], ["S", "2e", 0.5485, 0.25, 0.5759], ["S", "2e", 0.7898, 0.25, 0.8681], ["S", "2e", 0.8624, 0.25, 0.2174], ["S", "2e", 0.8844, 0.25, 0.5323]], "relaxed_in": "r²SCAN", "starting_structure": "a measured one from the Crystallography Open Database"}, "notes_on_the_results": {"notes": ["The share at long range is the inverse of the electronic permittivity, which by perturbation theory in r²SCAN is 6.04, the mean of the principal values 5.99, 6.06 and 6.07.", "The inverse range, μ = 1.27 Å⁻¹, is fitted to the screening, as calculated at 1596 wavevectors in the random-phase approximation on r²SCAN's bands.", "Band gap in DD-RSH-CAM, without spin–orbit coupling: 2.67 eV, direct, at Γ."]}, "run_times": {"this_calculation": ["r²SCAN DFPT permittivity and Born charges with their ground state (30 atoms, 24 k-points, 288-point k-mesh for the field's response in a reduced basis): 6.6 min on 16 vCPUs (AMD EPYC).", "RPA@r²SCAN dielectric matrix at one q-point with its ground state (30 atoms, 2 k-points, 2,889 empty bands, 100 eV screening cutoff): 3.2 min on 16 vCPUs (AMD EPYC).", "DD-RSH-CAM single point (30 atoms, 18 k-points): 2.2 min on 32 vCPUs (AMD EPYC).", "DD-RSH-CAM's screened stand-in single point with band energies (30 atoms, 18 k-points, bands at 3 k-points): 4.4 min on 32 vCPUs (AMD EPYC).", "Together these used 6.2 vCPU-hours."]}}